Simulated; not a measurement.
{"formula": "SrPdSi", "space_group": "P2_13", "property": "surface energy and work function", "of": {"face": "(1 1 1)", "terminations": ["Sr, with Pd at 0.61 Å beneath it as cut", "Si, with 3 Pd at 0.28 Å beneath it as cut"]}, "method": {"name": "r²SCAN on a slab", "program": "dft", "known_error": "In our r²SCAN tests, work functions were 0.2 eV too low on average and up to 0.7 (37 faces of 16 crystals), and five elements' mean surface energies within 21% of measurement; compounds' are untested."}, "notes": ["The surface stress is rough: in our test on one face of a metal, it went from 0.8 to 1.9 N/m with the mesh and the thickness.", "The cut breaks 13.6 Sr–Pd (3.16 to 3.34 Å), 8.1 Sr–Si (3.35 Å), 8.1 Sr–Sr (4.00 Å) and 4.1 Pd–Si (2.35 Å) bonds per nm², for the two new faces together.", "The slab's two sides differ, so its energy and stress are their means, and any pair of numbers is in the order of the terminations.", "The slab is bare and stoichiometric. A learned potential (PET-OMat) chose its cut and starting positions, from which r²SCAN relaxed it, with its middle held. A reconstruction may have been missed, and no other thickness was tried."], "caution": "The crystal's structure or ground state is in some doubt; see the notes after the results.", "values": {"mean_surface_energy_J_per_m2": 1.17, "work_function_eV": [3.33, 3.8], "mean_tensile_surface_stress_averaged_over_directions_N_per_m": 0.6, "outer_atoms_move_out_from_slab_middle_A": [{"Sr": -0.15}, {"Si": 0.08}]}, "structure": {"cell": {"a": 6.527}, "sites": [["Sr", "4a", 0.1196, 0.1196, 0.1196], ["Pd", "4a", 0.8404, 0.8404, 0.8404], ["Si", "4a", 0.4117, 0.4117, 0.4117]], "relaxed_in": "r²SCAN", "starting_structure": "a calculated one from the Materials Project", "slab": {"atoms": 36, "thickness_A": 11.3, "surface_cell": {"a": 9.23, "b": 9.23, "gamma": 60.0}}}, "ground_state": {"method": "r²SCAN", "program": "dft", "energy_above_hull_meV_per_atom": 0, "magnetic_order": "none"}, "notes_on_the_results": {"notes": ["Another cut of this face gives 1.17 J/m², as the mean of its two sides.", "The remaining notes are on the crystal's structure and ground state.", "Learned potentials relaxed some other structures of this formula and put them higher, and DFT didn't calculate them, so one may still be lower."]}, "run_times": {"this_property": ["The learned potential PET-OMat, first guess at the structure, which DFT may not use (12 atoms): 12 s on 4 vCPUs (AMD EPYC).", "The learned potential PET-OMat, screening and relaxations of candidate slabs, 4 runs (at most 112 atoms): from 65 s (1 face) to 4.6 min (9 faces) on 16 vCPUs (AMD EPYC), summing to 8.8 min.", "r²SCAN relaxation in a fixed cell, 5 runs (cell with vacuum): from 39 s (36 atoms, 16 k-points, 5 steps) to 4.1 min (72 atoms, 12 k-points, 5 steps) on 16 vCPUs, summing to 8.6 min.", "r²SCAN single point, 8 runs: from 33 s (12 atoms, 810 k-points) to 4.2 min (72 atoms, 24 k-points, cell with vacuum) on 16 vCPUs (AMD EPYC), summing to 12 min.", "r²SCAN single point (12 atoms, 648 k-points): 72 s on 4 vCPUs (AMD EPYC).", "Together these used 7.9 vCPU-hours.", "These runs were for 5 cuts of its faces together."]}}